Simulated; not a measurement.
{"formula": "Ba2YTaO6", "space_group": "Fm-3m", "property": "the electronic and static permittivities, Born charges and optical vibrations at Γ", "method": {"name": "the dielectric response, starting from the crystal as relaxed in r²SCAN+D4", "program": "our DFT code", "run_in": "r²SCAN+D4", "as_run": ["Our DFT code calculated the response to a field by perturbation theory in r²SCAN, and the vibrations at Γ from displacements in r²SCAN+D4, for the relaxed crystal."], "by_quantity": ["birefringence: r²SCAN, of the electrons alone, at long wavelengths; in size", "electronic permittivity: r²SCAN", "refractive index: r²SCAN, of the electrons alone, at long wavelengths"], "in_general": "Perturbation theory gives the electronic permittivity and, except in most magnets, the Born charges. Where it can't take the ground state's functional, another stands in. Harmonic vibrations give the ions' part. Against measurements, r²SCAN's electronic permittivity was typically 5% off (HSE06's 2%), at worst 31% high or 66% low, and the top frequency 3%. Across 120 crystals, r²SCAN's static permittivity was typically 4% off below 20, and 21% above. Our DFT code gives the electrons' response and force constants. A repeat uses VASP. Our own scripts take slopes where runs give only forces or Berry phases, impose symmetry and sum rules, find the modes, and apply Gonze and Lee's formulas."}, "notes": ["Our DFT code calculated the response to a field by perturbation theory in r²SCAN, and the vibrations at Γ from displacements in r²SCAN+D4, for the relaxed crystal."], "caution": "Some of these results are doubtful; see the notes after them.", "values": {"electronic_permittivity": "4.26 (in r²SCAN)", "static_permittivity": null, "refractive_index": "2.064 (in r²SCAN)", "birefringence": "0 (in r²SCAN)", "lowest_optical_vibration_at_Γ_in_cm⁻¹": -78, "highest_vibration_at_Γ_without_the_longitudinal_shift_in_cm⁻¹": 831, "highest_vibration_at_Γ_with_the_longitudinal_shift_in_cm⁻¹": 831}, "structure": {"cell": {"a": 8.444}, "sites": [["Ba", "8c", 0.25, 0.25, 0.25], ["Y", "4a", 0, 0, 0], ["Ta", "4b", 0.5, 0.5, 0.5], ["O", "24e", 0.2642, 0, 0]], "relaxed_in": "r²SCAN+D4", "starting_structure": "a calculated one from the Materials Project"}, "notes_on_the_results": {"notes": ["Electronic permittivity ε∞, with the ions held: 4.26. Well below the gap and above the vibrations, the mean gives a refractive index of 2.064.", "Born charges in e, as means over directions: Ba +2.73, Y +4.63, Ta +6.62, O −2.78 (principal values −4.46, −1.95 and −1.95).", "The static permittivity is too unsure to count as a result. A vibration at Γ is imaginary, at 78i cm⁻¹, so in r²SCAN+D4 the crystal would distort, unless zero-point motion or heat holds it. The ions' response holds only at a minimum. Moving the atoms along the vibration at 78i cm⁻¹ would lower the space group to I4/m, R-3 or C2/m, or further, depending on how its components are combined. As calculated, the static permittivity would be 43.5.", "Optical vibrations at Γ, without the longitudinal shift, in cm⁻¹: 78i (×3), 92* (×3), 95 (×3), 187 (×3), 206* (×3), 263* (×3), 379 (×3), 543* (×3), 585 (×2), 831. Those marked * are infrared-active. The lowest one's kinetic energy is 100% O, and the highest one's 100% O. With the field that a long polar wave brings, the polar vibrations reach 704 cm⁻¹ at most, so the highest frequency is still the 831 of one that isn't polar."], "on_the_method": {"caveats": ["The static permittivity is too unsure to count as a result. A vibration at Γ is imaginary, at 78i cm⁻¹, so in r²SCAN+D4 the crystal would distort, unless zero-point motion or heat holds it."]}}, "run_times": {"this_calculation": ["Our DFT code, r²SCAN+D4 finite-difference Γ-point phonons with their ground state (10 atoms, 4×4×4 k-mesh): 41 s on 4 vCPUs (Intel Xeon).", "Our DFT code, r²SCAN DFPT permittivity and Born charges with their ground state (10 atoms, 4×4×4 k-mesh, 4×4×4 k-mesh for the density and further k-points of its own for the field's response): 14 s on 4 vCPUs (Intel Xeon).", "Together these used 3.7 vCPU-minutes."]}}